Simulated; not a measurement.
{"formula": "K3PaSn2S6", "space_group": "C2/m", "property": "point defect", "of": {"defect": "Pa vacancy"}, "method": {"name": "DD-RSH-CAM supercell at one k-point, with the atoms held where r²SCAN+rVV10 left them after a search in PBEsol, and corrected for its size", "program": "VASP 6.6.1, with our DFT code for the band gap and the permittivities, and pydefect 0.10.1 for the correction"}, "notes": ["Charges from +3 to −5 were calculated, in a supercell of 48 atoms whose images lie 11.2 Å apart. There, at one mean-value k-point, away from Γ, VASP relaxed 41 defect structures with PBEsol, and then, with r²SCAN+rVV10, the best at each charge that the defect held. A relaxation stops, often at its first step in the second functional, once it is predicted to gain under 4 meV more in the first or 8 meV in the second, and that gain is counted. One that runs out of steps may have up to 50 meV left. The size correction (after Kumagai and Oba) uses a static permittivity of 7 to 42 by axis.", "The remaining notes are on the crystal's structure and ground state.", "Few compounds of Pa have been made, so a missing competing phase is likelier than usual.", "The gap in r²SCAN+rVV10 is typically 20 to 30% too narrow, by our tests.", "With spin–orbit coupling a gap in r²SCAN+rVV10 is usually too narrow, so it needn't be nearer the real one than the gap without."], "caution": "Some of these results are doubtful; see the notes after them.", "structure": {"cell": {"a": 7.24, "b": 12.52, "c": 7.479, "beta": 108.74}, "sites": [["K", "2a", 0, 0, 0], ["K", "4g", 0, 0.3246, 0], ["Pa", "2d", 0, 0.5, 0.5], ["Sn", "4h", 0, 0.1653, 0.5], ["S", "4i", 0.2609, 0, 0.7071], ["S", "8j", 0.2228, 0.3454, 0.7049]], "relaxed_in": "r²SCAN+rVV10", "starting_structure": "a calculated one from the Alexandria database"}, "values": {"stable_charges": null, "transition_levels": null}, "ground_state": {"method": "r²SCAN+rVV10", "program": "our DFT code", "energy_above_hull_meV_per_atom": 0, "magnetic_order": "none"}, "notes_on_the_results": {"notes": ["VASP then ran DD-RSH-CAM on eight of the defect's structures and on the perfect cell, with the atoms held. Those are the states that were stable in r²SCAN or might become so, and the hybrid hasn't tested any other charge. The valence-band top is the perfect cell's highest level, moved by r²SCAN's step from its k-point to the true top, and the gap of 2.7 eV is DD-RSH-CAM's by our DFT code. These values leave out spin–orbit coupling, which narrows the ground state's gap by 0.16 eV. DD-RSH-CAM's share of exact exchange falls from 100% at short range to 16% at long range, which is the inverse of the crystal's electronic permittivity, and is half way between at 0.4 Å. Where a band edge is made of f levels, DD-RSH-CAM's gap can be far too wide. In our tests of CeO₂ and ThO₂, whose f shells are empty, it is 5.0 and 7.3 eV, where HSE06 gives 3.6 and 6.1.", "Its levels in DD-RSH-CAM aren't settled, since at a charge of −3 a carrier has a wide orbital, which in so small a cell gains up to 0.3 eV too much by exchange with itself.", "Counting from the valence-band top, the study from r²SCAN+rVV10's energies, in HSE06's gap of 2.1 eV, has (+3/+1) at 0.26 eV; (+1/−1) at 0.48 eV; (−1/−5) unsettled at 0.74 eV. That puts (+3/+1) 1.80 eV and (+1/−1) 1.58 eV below HSE06's conduction-band bottom. Not all of that study's levels are settled.", "These further numbers aren't settled. By DD-RSH-CAM's own states, at +3, +2, +1, 0, −1, −2, −3 and −5, (+3/+1) lies 0.47 eV above the valence-band top, (+1/−1) lies 0.65 eV above the valence-band top, (−1/−3) lies 0.91 eV above the valence-band top and (−3/−5) lies 1.04 eV above the valence-band top. The energy of a hole in a wide orbital depends on the cell. At its one k-point, the perfect crystal's highest filled level lies 0.00 eV below the valence-band top, and the hole gains up to 0.27 eV by exchange with itself."], "on_the_method": {"known_error": "This sort of defect wasn't checked systematically, but donors' levels deeper than 0.1 eV were 0.4 eV from measured ones on average, and anion vacancies' 0.2 eV."}}, "run_times": {"this_property": ["Our DFT code, r²SCAN DFPT permittivity and Born charges with their ground state (12 atoms, 84 k-points, 128-point k-mesh for the field's response in a reduced basis, 1,152-point k-mesh for the sum of the electric susceptibility): 3.5 min on 16 vCPUs (Intel Xeon).", "Our DFT code, RPA@r²SCAN dielectric matrix at one q-point with its ground state (12 atoms, 3 k-points, 1,339 empty bands, 150 eV screening cutoff): 30 s on 16 vCPUs (Intel Xeon).", "Our DFT code, DD-RSH-CAM single point (12 atoms, 60 k-points): 4.7 min on 16 vCPUs (Intel Xeon).", "Our DFT code, DD-RSH-CAM's screened stand-in single point with band energies (12 atoms, 60 k-points, bands at 4 k-points): 4.2 min on 16 vCPUs (Intel Xeon).", "Our DFT code, r²SCAN single point, 2 runs (12 atoms): 7 s (30 k-points) and 18 s (5×5×5 k-mesh) on 4 vCPUs (AMD EPYC).", "Our DFT code, r²SCAN single point with band energies, 2 runs (12 atoms, 30 k-points): 7 s (bands at 56 k-points) and 9 s (bands at 77 k-points) on 16 vCPUs (AMD EPYC).", "Our DFT code, r²SCAN single point with band energies (12 atoms, 63 k-points, bands at 4 k-points): 15 s on 4 vCPUs (AMD EPYC).", "Our DFT code, HSE06 single point with band energies (12 atoms, 60 k-points, bands at 4 k-points): 3.3 min on 16 vCPUs (Intel Xeon).", "Our DFT code, r²SCAN DFPT Γ-point phonons, permittivity and Born charges with their ground state (12 atoms, 84 k-points, 128-point k-mesh for the field's response in a reduced basis, 1,152-point k-mesh for the sum of the electric susceptibility): 14 min on 16 vCPUs (AMD EPYC).", "pydefect, finite-size charge corrections, 68 runs: 2 to 5 s each on 4 vCPUs, summing to 2.8 min.", "Its runs, timed or not, include those on the perfect crystal, and the semilocal search for the defect's structures."]}}